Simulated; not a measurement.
{"formula": "TaNbMoRh", "space_group": "P4mm", "property": "Bader charges", "method": {"name": "r²SCAN, with Bader's analysis of the density", "program": "our DFT code", "known_error": "In our tests on over 100 crystals, our DFT code's and VASP's mean charges of an element differed by 0.01 e in the median, and by about 0.3 e at most, in perchlorates, where our DFT code's match a calculation with all the electrons."}, "notes": ["A Bader charge is not an oxidation state: in a salt it's usually smaller, and in an alloy it also counts how the atoms share the space.", "Our own script averages the atoms' charges, and gives any maximum of the density on a bond between two like atoms of a non-metal or metalloid to those atoms.", "Electrons between the atoms, as in an electride, count as an atom's unless the density has a maximum there.", "The values leave out spin–orbit coupling."], "structure": {"cell": {"a": 3.217, "c": 6.299}, "sites": [["Ta", "1a", 0, 0, 0], ["Nb", "1a", 0, 0, 0.4901], ["Mo", "1b", 0.5, 0.5, 0.2463], ["Rh", "1b", 0.5, 0.5, 0.75]], "relaxed_in": "r²SCAN", "starting_structure": "a calculated one from the Alexandria database"}, "values": {"mean_charges_e": {"Ta": 0.92, "Nb": 0.89, "Mo": -0.55, "Rh": -1.26}, "mean_basin_volumes_Å3": {"Ta": 14.6, "Nb": 14.3, "Mo": 17.3, "Rh": 19.0}}, "ground_state": {"method": "r²SCAN", "program": "our DFT code", "energy_above_hull_meV_per_atom": 33, "magnetic_order": "none"}, "run_times": {"this_property": ["Our DFT code, r²SCAN single point with Bader charges (4 atoms, 3,150 k-points): 29 s on 4 vCPUs (AMD EPYC)."]}}